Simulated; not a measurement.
{"formula": "Sc2CuSi", "space_group": "Amm2", "property": "optical response and colour of a metal", "method": {"name": "r²SCAN", "program": "dft", "known_error": "In our tests on 21 metals, its reflectance near 633 nm missed the measured one by 4 percentage points in the median, but by 19 to 28 in copper, TiN and AuAl₂, and in an earlier test by 38 in VN."}, "notes": ["The spectrum is that of independent particles, without local fields or spin–orbit coupling. The free electrons' damping isn't calculated, but taken as 0.1 eV. The transitions between bands are smeared by 0.1 eV, and their lifetimes, which would smooth peaks and dips, are left out.", "A reflectance is a flat surface's at normal incidence, and the colour is that of its mirror reflection in daylight. They and ε are means over polarisations. The film is free-standing and has that mean ε, and the sunlight is AM1.5G. The sphere is far smaller than the wavelength, and a value for a range is a mean over photon energy.", "r²SCAN puts the filled d bands of Cu too high, so any transitions from them begin too low, in a true metal by some tenths of an eV.", "The lowest plasmon is taken as the first energy at which ε₁ rises through zero with an ε₂ under 2, or under 5 if that zero is sharp. The strongest peak of energy loss can lie far higher. Over 8 eV ε₁ often grazes zero, so the plasmon can be many eV wide, and another zero could have counted. Its energy hasn't been tested against measurement."], "structure": {"cell": {"a": 3.872, "b": 3.779, "c": 9.995}, "sites": [["Sc", "2a", 0, 0, 0], ["Sc", "2b", 0.5, 0, 0.2823], ["Cu", "2a", 0, 0, 0.7134], ["Si", "2b", 0.5, 0, 0.5676]], "relaxed_in": "r²SCAN", "starting_structure": "a calculated one from the Alexandria database"}, "values": {"unscreened_plasma_energy_of_free_electrons_eV": 2.72, "least_unscreened_plasma_energy_over_polarisations_eV": 1.86, "polarisation_of_plasmon_and_onset": "along b", "lowest_plasmon_eV": 14.76, "interband_onset_eV": null, "reflectance_percent": {"450 nm": 42, "550 nm": 52, "633 nm": 53, "650 nm": 51}, "permittivity_at_633_nm": {"ε1": -0.14, "ε2": 18}, "interband_ε2": {"0.5 eV": 41, "0.75 eV": 38, "1 eV": 30, "1.25 eV": 25, "1.5 eV": 24, "2 eV": 18, "3 eV": 8.3, "5 eV": 8.8}, "plasmonic_quality_−ε1/ε2_at_633_nm": 0.01, "colour_CIELAB": {"L*": 77, "a*": -1, "b*": 10, "C*": 10}, "sunlight_absorbed_by_an_opaque_piece_percent": 46, "daylight_through_a_10_nm_film_percent": 31, "width_of_hyperbolic_range_eV": 0.0, "absorption_of_a_small_sphere_in_water_um2_per_um3": {"400 to 700 nm": 22, "700 to 1350 nm": 5.8}, "mean_interband_ε2_from_800_to_2500_nm": 31}, "ground_state": {"method": "r²SCAN", "program": "dft", "energy_above_hull_meV_per_atom": 37, "magnetic_order": "none"}, "notes_on_the_results": {"notes": ["The free electrons' plasma energy is 2.72 eV (2.1 along a, 3.8 along b and 1.9 along c). The plasmon is given for light polarised along b, where the crystal conducts best. That polarisation's ε₁ first rises through zero at 1.38 eV, but with an ε₂ of 15 that is too damped to count as a plasmon. The lowest zero that is sharp, or has little loss, is the plasmon at 14.76 eV.", "Up to 8 eV, the mean ε₂ of the transitions between bands has a local peak of 10 at 6.0 eV. For light polarised along b, the ε₂ of the transitions between bands is already over 1 at 0.3 eV, the lowest energy that is looked at, so no onset is given. A clear window, in which it stays under 1 just above the plasmon, is looked for only where the plasmon lies under 5 eV.", "At 633 nm, by axis, ε is 0.62 + 16i along a, −3.0 + 15i along b and 1.9 + 24i along c. Depending on the polarisation, it reflects 49% along a, 53% along b and 55% along c, a contrast of 6 points.", "The absorption of a small sphere of it in water has no strong, clear peak between 0.5 and 5 eV, but rises to 46 μm² per μm³ by 5 eV. The sphere's plasmon needs ε₁ near −3.5 and a small ε₂.", "From 0.3 eV, the lowest energy that is looked at, to 1.38 eV, ε₁ is negative for one polarisation and positive for another, and that is the widest of several such stretches. But to count as hyperbolic it has to be larger in size than ε₂ in both, and no such range is 0.05 eV wide. Within that stretch it comes nearest at 0.40 eV, where ε is 8.9 + 48i along a, −70 + 82i along b and 31 + 41i along c."]}, "run_times": {"this_property": ["r²SCAN single point with independent-particle optics (4 atoms, 864 k-points, 432-point k-mesh for the optics, 57 bands, k·p interpolation between the k-points): 74 s on 4 vCPUs (Intel Xeon)."]}}